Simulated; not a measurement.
{"formula": "Ca3Ni3In", "space_group": "Cmcm", "property": "plasma frequency and Fermi velocity", "method": {"name": "r²SCAN", "program": "The DFT code and BoltzTraP2 26.3.1", "known_error": "In our tests on 28 metals, its plasma frequencies missed the measured ones by 13% in the median and were mostly too high, most of all in the magnets Fe and FeSn, at 1.7 and 2.6 times the measured."}, "notes": ["BoltzTraP2 interpolated the bands from 949 irreducible k-points. The sums over the Fermi surface are at 300 K, without spin–orbit coupling. The plasma frequency is Drude's, unscreened. All electrons are taken to have one mean free path λ, which isn't calculated. Correlations that make electrons heavier are left out."], "structure": {"cell": {"a": 4.265, "b": 10.434, "c": 13.269}, "sites": [["Ca", "4c", 0, 0.0002, 0.25], ["Ca", "8f", 0, 0.2857, 0.107], ["Ni", "4c", 0, 0.6844, 0.25], ["Ni", "8f", 0, 0.4218, 0.5951], ["In", "4a", 0, 0, 0]], "relaxed_in": "r²SCAN", "starting_structure": "a calculated one from the Alexandria database"}, "values": {"plasma_frequency_eV": 3.17, "rms_fermi_velocity_1e5_m_per_s": 3.97, "resistivity_times_mean_free_path_1e-16_ohm_m2": 20.7, "lowest_plasma_frequency_eV": 2.47, "highest_plasma_frequency_eV": 3.96, "resistivity_times_mean_free_path_along_best_axis_1e-16_ohm_m2": 14.7, "resistivity_times_mean_free_path_along_worst_axis_1e-16_ohm_m2": 29.1}, "ground_state": {"method": "r²SCAN", "program": "dft", "energy_above_hull_meV_per_atom": 57, "magnetic_order": "none"}, "notes_on_the_results": {"notes": ["The plasma frequency is 3.96 eV along a, 2.91 along c and 2.47 along b, with a root mean square of 3.17. On their own k-mesh, these sums have 0.52 states per eV and atom at the Fermi level.", "The resistivity times λ is 14.7 × 10⁻¹⁶ Ω m² along a, 23.6 along c and 29.1 along b, with a harmonic mean of 20.7."]}, "run_times": {"this_property": ["r²SCAN single point with band energies, 7 runs (14 atoms, 160 k-points): from 16 s (bands at 60 k-points) to 51 s (bands at 320 k-points) on 16 vCPUs (AMD EPYC), summing to 4.2 min.", "BoltzTraP2, band interpolation and Boltzmann transport, 4 runs (14 atoms, 10 bands): from 3 s (60 irreducible k-points) to 8 s (949 irreducible k-points) on 4 vCPUs (AMD EPYC), summing to 17 s.", "Together these used 69 vCPU-minutes."]}}